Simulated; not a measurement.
{"formula": "Ba3TeO6", "space_group": "R-3", "property": "relaxed structure and formation energy", "method": {"name": "r²SCAN", "program": "dft", "known_error": "On oxides and halides in our tests, it missed measured formation enthalpies by 0.07 eV per atom and volumes by 1% on average. Its competing phases and elements may have used any of our builds. Put on one zero, their energies agreed within 0.13 meV per atom in nine of ten, but about one magnetic run in fifty ended in another state."}, "notes": ["A learned potential took the relaxation's first steps, and DFT finished it. No distortion of lower symmetry was looked for, except any that an order of spins or orbitals brings, so the crystal may be unstable against one.", "The values with spin–orbit coupling rest on a further run, with no atom moved. All the others leave it out.", "The hull is built from a list of measured and predicted phases of these elements, in the same method. Most of those were relaxed by a learned potential and then loosely by DFT, which in a few left the potential's cell as it was.", "A label such as Te1 counts that element's sites, in the structure's order.", "The formation energy is relative to bcc Ba, trigonal Te and O₂ molecules.", "The gap in r²SCAN is typically 20 to 30% too narrow, by our tests."], "values": {"formation_energy_eV_per_atom": -2.414, "energy_above_hull_meV_per_atom": 82, "cohesive_energy_eV_per_atom": 4.96, "band_gap_eV": 3.31, "gap_is_direct": false, "least_direct_gap_eV": 3.37, "density_g_per_cm3": 5.63, "volume_Å3_per_atom": 18.74, "magnetic_order": "none", "formation_energy_with_spin_orbit_eV_per_atom": -2.408, "band_gap_with_spin_orbit_eV": 3.31, "least_direct_gap_with_spin_orbit_eV": 3.37, "dimensions_of_bonding": 3, "is_polar": false, "nearest_neighbours_Å": {"Te–O": 1.95, "Ba–O": 2.61}, "neighbours": {"Ba": "6 O at 2.61 to 2.79 Å", "Te1": "6 O at 1.95 Å [TeO₆ octahedron]", "Te2": "6 O at 1.96 Å [TeO₆ octahedron]", "O1": "1 Te at 1.95 Å and 3 Ba (1 at 2.63, 1 at 2.67 and 1 at 2.71 Å)", "O2": "1 Te at 1.96 Å and 3 Ba (1 at 2.61, 1 at 2.71 and 1 at 2.79 Å)"}, "shortest_distances_of_other_pairs_Å": {"Ba–Ba": 3.78}, "lowest_mixture_of_other_formulas": [{"formula": "Ba2TeO5", "space_group": "C2/c", "share_of_atoms": 0.8, "formation_energy_eV_per_atom": -2.26, "structure_is_from": "OQMD"}, {"formula": "BaO", "space_group": "Fm-3m", "share_of_atoms": 0.2, "formation_energy_eV_per_atom": -2.759, "structure_is_from": "the Materials Project"}], "energy_above_that_mixture_meV_per_atom": -54}, "structure": {"cell": {"a": 10.361, "c": 12.096}, "sites": [["Ba", "18f", 0.0352, 0.2686, 0.211], ["Te", "3a", 0, 0, 0], ["Te", "3b", 0, 0, 0.5], ["O", "18f", 0.0237, 0.1635, 0.9062], ["O", "18f", 0.0223, 0.1671, 0.4102]], "relaxed_in": "r²SCAN", "before_relaxation": {"source": "a calculated one from the Alexandria database", "space_group": "R-3", "cell": {"a": 10.479, "c": 12.278}, "sites": [["Ba", "18f", 0.0348, 0.2675, 0.2114], ["Te", "3a", 0, 0, 0], ["Te", "3b", 0, 0, 0.5], ["O", "18f", 0.024, 0.1639, 0.9058], ["O", "18f", 0.0241, 0.1687, 0.4105]]}}, "notes_on_the_results": {"notes": ["Through its 6 O, Ba shares edges with 4 Ba and 2 Te, and corners with 4 Ba (Ba–O–Ba 107 to 115°) and 2 Te. Through its 6 O, each Te shares edges with 6 Ba, and corners with 6 Ba.", "The crystal lies 82 meV per atom above another structure of this formula, one built by analogy with a form of Sr₃TeO₆, in space group P-1. That structure has a formation energy of −2.497 eV per atom and 16.6 Å³ per atom, and is listed with 80 atoms in its primitive cell. On its own mesh of k-points, that structure's gap is 4.1 eV in r²SCAN.", "The relaxed crystal is itself among the listed phases, one built by analogy with a form of Mg₃TeO₆.", "No moments survive from a start with parallel spins.", "The band gap is indirect, from the zone-boundary point k = (0.5, 0.5, 0) to Γ. The least direct gap lies at Γ. Here k is in the reciprocal axes of the conventional cell."]}, "run_times": {"relaxation_and_ground_state": ["The learned potential PET-MAD, first guess at the structure, which DFT may not use (20 atoms): 16 s on 4 vCPUs (Intel Xeon).", "r²SCAN single point, 2 runs (20 atoms): 8 s (3×3×3 k-mesh) and 20 s (32 k-points, spin-polarised) on 4 vCPUs.", "r²SCAN single point (20 atoms, 108 k-points): 7 s on 16 vCPUs (AMD EPYC).", "r²SCAN relaxation (20 atoms, 32 k-points, 4 steps): 7 s on 16 vCPUs (AMD EPYC).", "r²SCAN single point with band energies (20 atoms, 32 k-points, bands at 26 k-points): 7 s on 16 vCPUs (AMD EPYC).", "r²SCAN single point with band energies (20 atoms, 32 k-points, bands at 10 k-points): 14 s on 4 vCPUs (AMD EPYC).", "r²SCAN+SOC single point with band energies (20 atoms, 3×3×3 k-mesh, bands at 9 k-points): 16 s on 16 vCPUs (AMD EPYC).", "Together these used 14 vCPU-minutes."]}}